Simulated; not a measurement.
{"formula": "Zr3Ni4Bi4", "space_group": "I-42m", "property": "refractive index and optical absorption", "method": {"name": "r²SCAN by independent particles, moved to HSE06's gap, without excitons, local fields, phonons or spin–orbit coupling", "program": "dft", "known_error": "In our tests on 54 crystals with direct gaps over 1.2 eV, it missed the refractive index measured below the gap by 3% on average, while Abbe numbers were about a quarter too high, and absorption near the edge was often only half the measured."}, "notes": ["If p, d or f levels of Bi form a band edge, spin–orbit coupling mixes them, which can brighten a weak or forbidden transition, though not one that parity forbids.", "The onsets share the error of HSE06's gap. In our tests on eight compounds of Cr, Fe, Co or Ni without moments, HSE06's gap was always wider than the measured one, by 0.5 to 2.3 eV, about as much as it lay above plain r²SCAN's.", "Coordinates of k are in the reciprocal axes of the conventional cell."], "caution": "Some of these results are doubtful; see the notes after them.", "structure": {"cell": {"a": 6.205, "c": 12.228}, "sites": [["Zr", "2a", 0, 0, 0], ["Zr", "4d", 0, 0.5, 0.25], ["Ni", "8i", 0.2345, 0.2345, 0.1301], ["Bi", "4c", 0, 0.5, 0], ["Bi", "4e", 0, 0, 0.2682]], "relaxed_in": "r²SCAN", "starting_structure": "a calculated one from the Open Quantum Materials Database"}, "values": {"refractive_index_at_long_wavelengths": 4.39, "electronic_permittivity": 19.2, "refractive_index_at_589_nm": 5.54, "refractive_index_at_589_nm_by_polarisation": {"across c": 5.9, "along c": 4.83}, "birefringence_at_long_wavelengths": 0.053, "birefringence_at_589_nm": 1.064, "abbe_number": null, "onset_of_direct_absorption_at_1_per_μm_eV": 1.34, "onset_above_band_gap_eV": 0.7, "onset_of_direct_absorption_at_10_per_μm_eV": 1.57, "direct_absorption_at_589_nm_per_μm": 62, "efficiency_of_an_ideal_solar_cell_0.5_μm_thick_by_direct_absorption_percent": 11.6}, "ground_state": {"method": "r²SCAN", "program": "dft", "energy_above_hull_meV_per_atom": 0, "magnetic_order": "none"}, "notes_on_the_results": {"notes": ["Every transition is moved up by 0.19 eV, which makes the least direct gap 1.27 eV, as in HSE06. The band gap in HSE06 is 0.65 eV, and without phonons nothing is absorbed between the two.", "The transition across r²SCAN's least direct gap, at a point near k = (0.33, 0, 1), is forbidden or nearly so: its Kane energy 2|p|²/m is under 0.01 eV. The first transition at that point whose mean Kane energy is 1 eV or more lies 1.03 eV higher.", "The polarisations' onsets lie close together: their spread, from where one reaches 1 per μm to where all do, is 0.01 eV.", "Up to 8 eV, the mean ε₂, smoothed, has a peak of 29 at 2.1 eV.", "Light of 589 nm lies above the direct gap, so the index there is the real part of a complex one, which we haven't tested and which can change fast with the wavelength. The mean index doesn't rise from 656 nm to 486, where it is 5.97 and 4.08, so it has no Abbe number.", "Sunlight (AM1.5G) offers 61.1 mA/cm² above the band gap of 0.65 eV, of which a film 500 nm thick on a mirror, with no reflection at its front, absorbs 35.1 by direct transitions. With only the radiative loss of a perfect absorber with that gap, a film's efficiency would be 11.6%. With so indirect a gap a real film also absorbs with a phonon's help, as silicon does, and could be far more efficient.", "Spin–orbit coupling, which is left out, narrows the least direct gap by 0.15 eV, and may move the onsets by as much.", "The remaining notes are on the crystal's structure and ground state.", "Spin–orbit coupling narrows the gap in r²SCAN little, if at all. In our tests on such compounds of Pb, Bi or Po, that gap was typically 20 to 30% narrower than HSE06's, which may itself be too wide."]}, "run_times": {"this_property": ["HSE06 single point with band energies (11 atoms, 75 k-points, bands at 7 k-points): 75 s on 16 vCPUs (AMD EPYC).", "r²SCAN single point with independent-particle optics, 2 runs (11 atoms, 147 k-points): 37 s (1 k-point for the optics, 52 empty bands) and 7.8 min (80 empty bands) on 4 vCPUs (AMD EPYC).", "Together these used 54 vCPU-minutes."]}}